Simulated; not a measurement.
{"material": "amorphous AlLaO₃ on GaN", "family": "amorphous insulators on GaN and silicon carbide", "design": {"channel": "GaN", "host": "Al", "guest": "La", "share": 0.5, "nitrogen": 0}, "what": "one periodic stack of amorphous AlLaO₃ and GaN(0001), with two interfaces", "formula": "Al22Ga120La22H18N120O75", "method": "Quenched from the melt with the learned potential PET-MAD, and partly relaxed in r²SCAN with the channel's inner planes held. The barriers use this stack's line-up, HSE06 edges for the channel, and dielectric-dependent PBE0 edges for the vibrating glass. The channel is two mirrored halves, whose backs are capped with hydrogen and face each other across a gap.", "check_against_measurements": {"summary": "Barriers for holes were compared with 18 photoemission values from three groups, mostly of simple oxides on GaN. A change of insulator within one group's values was 0.63 eV off, against 1.03 eV for predicting no change, but among the metal oxides alone it was hardly better than predicting no change. Barriers for electrons failed the same check (1.6 eV off, no better than no change), and oxynitrides, the interface's own dipole and the other properties are unchecked.", "properties": {"barrier for holes": {"bar": "missed, with an error in a change of 0.63 eV, where 0.5 was allowed and predicting no change gives 1.03", "least_change_taken_as_resolved": "0.65 eV"}}, "failed": {"barrier for electrons": "an error in a change of 1.63 eV, against a bar of 0.50 and 1.60 for predicting no change"}}, "known_limit": "Against 12 measured cases on GaN and SiC, ten of this method's conduction edges were within about 0.8 eV, as often high as low. MgO's was about 3 eV too low, and that of an oxide of Al and Ti 1.5 eV too high. So a change in the barrier for electrons between insulators was no better than predicting none.", "caveats": ["By our own rule, a cell is partly crystallised if its cations' strongest Bragg peak is over half a perfect crystal's. Glassy ones have 0.15 to 0.4 of it, and some lie between.", "The hybrid's gaps of these glasses can miss those of real films by about 2 eV either way. Silica's is 9.9 eV against a measured 8.9 (Afanas'ev and Stesmans, 2000), and MgO's barriers on GaN are 2.3 eV for holes and 0.1 for electrons, against a measured 1.2 and 2.8 (Supardan and colleagues, 2019)."], "against_photoemission": "This very pair wasn't compared. In the check's Al₂O₃ on GaN, the insulator's conduction edge over the channel's valence edge is 0.13 eV above the median of 3 series of measurements (whose values span 0.8 eV), and the barrier for holes is within 0.1 eV of the median of 2 series of measurements (whose values span 0.8 eV). In the check's Al₀.₆₄Ti₀.₃₆O₁.₆₈ on GaN, the insulator's conduction edge over the channel's valence edge is 1.55 eV above one group's measured value, and the barrier for holes is 0.66 eV above one group's measured value. In the check's La₂O₃ on GaN, the barrier for holes is 0.97 eV below one group's measured value. This design may miss by another amount.", "quench_ps": 13.8, "partly_crystallised": false, "strongest_bragg_peak_of_the_cations": 0.24, "barriers_ev": {"electrons": 1.804, "holes": 1.192}, "r2scan_gap_at_one_k_point_ev": 2.426, "largest_force_left_ev_angstrom": 0.199, "structure_from_learned_potential": {"lattice_angstrom": [[9.567, 5.524, 0.0], [-9.567, 5.524, 0.0], [0.0, 0.0, 46.8]], "sites_fractional": [["Ga", 0.9966, 0.493, 0.6009], ["Ga", 0.1668, 0.828, 0.5978], ["Ga", 0.0004, 0.9947, 0.5972], ["Ga", 0.1685, 0.3291, 0.5983], ["Ga", 0.3348, 0.6652, 0.6001], ["Ga", 0.3328, 0.1624, 0.5986], ["Ga", 0.5029, 0.5022, 0.5995], ["Ga", 0.6693, 0.8332, 0.5967], ["Ga", 0.5038, 0.0017, 0.5998], ["Ga", 0.6644, 0.3375, 0.5997], ["Ga", 0.8307, 0.6641, 0.6015], ["Ga", 0.8385, 0.1627, 0.5977], ["N", 0.1659, 0.6598, 0.5864], ["N", 0.335, 0.9977, 0.5852], ["N", 0.1669, 0.1617, 0.5849], ["N", 0.3345, 0.4984, 0.5859], ["N", 0.5006, 0.8338, 0.5859], ["N", 0.4962, 0.3319, 0.586], ["N", 0.6692, 0.6664, 0.5848], ["N", 0.8358, 0.9967, 0.584], ["N", 0.6712, 0.1705, 0.5869], ["N", 0.8338, 0.5001, 0.5863], ["N", 0.9985, 0.8271, 0.586], ["N", 0.0025, 0.3305, 0.5854], ["Ga", 0.1665, 0.665, 0.5443], ["Ga", 0.3337, 0.9998, 0.5437], ["Ga", 0.1669, 0.1663, 0.5434], ["Ga", 0.3339, 0.5001, 0.5441], ["Ga", 0.4994, 0.8334, 0.544], ["Ga", 0.4995, 0.3334, 0.544], ["Ga", 0.6676, 0.6663, 0.5436], ["Ga", 0.8337, 0.9997, 0.5428], ["Ga", 0.6671, 0.1675, 0.5444], ["Ga", 0.8338, 0.5005, 0.5445], ["Ga", 0.9991, 0.8316, 0.544], ["Ga", 0.0006, 0.3336, 0.5439], ["N", 0.0, 0.5, 0.5304], ["N", 0.1667, 0.8333, 0.5304], ["N", 0.0, 0.0, 0.5304], ["N", 0.1667, 0.3333, 0.5304], ["N", 0.3333, 0.6667, 0.5304], ["N", 0.3333, 0.1667, 0.5304], ["N", 0.5, 0.5, 0.5304], ["N", 0.6667, 0.8333, 0.5304], ["N", 0.5, 0.0, 0.5304], ["N", 0.6667, 0.3333, 0.5304], ["N", 0.8333, 0.6667, 0.5304], ["N", 0.8333, 0.1667, 0.5304], ["Ga", 0.0, 0.5, 0.4885], ["Ga", 0.1667, 0.8333, 0.4885], ["Ga", 0.0, 0.0, 0.4885], ["Ga", 0.1667, 0.3333, 0.4885], ["Ga", 0.3333, 0.6667, 0.4885], ["Ga", 0.3333, 0.1667, 0.4885], ["Ga", 0.5, 0.5, 0.4885], ["Ga", 0.6667, 0.8333, 0.4885], ["Ga", 0.5, 0.0, 0.4885], ["Ga", 0.6667, 0.3333, 0.4885], ["Ga", 0.8333, 0.6667, 0.4885], ["Ga", 0.8333, 0.1667, 0.4885], ["N", 0.1667, 0.6667, 0.4749], ["N", 0.3333, 1.0, 0.4749], ["N", 0.1667, 0.1667, 0.4749], ["N", 0.3333, 0.5, 0.4749], ["N", 0.5, 0.8333, 0.4749], ["N", 0.5, 0.3333, 0.4749], ["N", 0.6667, 0.6667, 0.4749], ["N", 0.8333, 1.0, 0.4749], ["N", 0.6667, 0.1667, 0.4749], ["N", 0.8333, 0.5, 0.4749], ["N", 0.0, 0.8333, 0.4749], ["N", 1.0, 0.3333, 0.4749], ["Ga", 0.1667, 0.6667, 0.433], ["Ga", 0.3333, 1.0, 0.433], ["Ga", 0.1667, 0.1667, 0.433], ["Ga", 0.3333, 0.5, 0.433], ["Ga", 0.5, 0.8333, 0.433], ["Ga", 0.5, 0.3333, 0.433], ["Ga", 0.6667, 0.6667, 0.433], ["Ga", 0.8333, 1.0, 0.433], ["Ga", 0.6667, 0.1667, 0.433], ["Ga", 0.8333, 0.5, 0.433], ["Ga", 0.0, 0.8333, 0.433], ["Ga", 1.0, 0.3333, 0.433], ["N", 0.0, 0.5, 0.4194], ["N", 0.1667, 0.8333, 0.4194], ["N", 0.0, 0.0, 0.4194], ["N", 0.1667, 0.3333, 0.4194], ["N", 0.3333, 0.6667, 0.4194], ["N", 0.3333, 0.1667, 0.4194], ["N", 0.5, 0.5, 0.4194], ["N", 0.6667, 0.8333, 0.4194], ["N", 0.5, 0.0, 0.4194], ["N", 0.6667, 0.3333, 0.4194], ["N", 0.8333, 0.6667, 0.4194], ["N", 0.8333, 0.1667, 0.4194], ["Ga", 0.0, 0.5, 0.3775], ["Ga", 0.1667, 0.8333, 0.3775], ["Ga", 0.0, 0.0, 0.3775], ["Ga", 0.1667, 0.3333, 0.3775], ["Ga", 0.3333, 0.6667, 0.3775], ["Ga", 0.3333, 0.1667, 0.3775], ["Ga", 0.5, 0.5, 0.3775], ["Ga", 0.6667, 0.8333, 0.3775], ["Ga", 0.5, 0.0, 0.3775], ["Ga", 0.6667, 0.3333, 0.3775], ["Ga", 0.8333, 0.6667, 0.3775], ["Ga", 0.8333, 0.1667, 0.3775], ["N", 0.1667, 0.6667, 0.3639], ["N", 0.3333, 1.0, 0.3639], ["N", 0.1667, 0.1667, 0.3639], ["N", 0.3333, 0.5, 0.3639], ["N", 0.5, 0.8333, 0.3639], ["N", 0.5, 0.3333, 0.3639], ["N", 0.6667, 0.6667, 0.3639], ["N", 0.8333, 1.0, 0.3639], ["N", 0.6667, 0.1667, 0.3639], ["N", 0.8333, 0.5, 0.3639], ["N", 0.0, 0.8333, 0.3639], ["N", 1.0, 0.3333, 0.3639], ["H", 0.3333, 1.0, 0.3421], ["H", 0.1667, 0.1667, 0.3421], ["H", 0.3333, 0.5, 0.3421], ["H", 0.5, 0.8333, 0.3421], ["H", 0.6667, 0.6667, 0.3421], ["H", 0.6667, 0.1667, 0.3421], ["H", 0.8333, 0.5, 0.3421], ["H", 0.0, 0.8333, 0.3421], ["H", 1.0, 0.3333, 0.3421], ["Ga", 0.9946, 0.5014, 0.9975], ["Ga", 0.1664, 0.8329, 0.9992], ["Ga", 0.9971, 0.9976, 0.0006], ["Ga", 0.1674, 0.3341, 0.0017], ["Ga", 0.3319, 0.6629, 0.9983], ["Ga", 0.3344, 0.1668, 0.9999], ["Ga", 0.5065, 0.4989, 0.0023], ["Ga", 0.6646, 0.8251, 0.0017], ["Ga", 0.5066, 0.9985, 0.0028], ["Ga", 0.6651, 0.3258, 0.9991], ["Ga", 0.8371, 0.6697, 0.0017], ["Ga", 0.8395, 0.1707, 0.9984], ["N", 0.1655, 0.6656, 0.0119], ["N", 0.3347, 0.9991, 0.0129], ["N", 0.1653, 0.165, 0.0136], ["N", 0.3366, 0.4989, 0.0138], ["N", 0.497, 0.8254, 0.0142], ["N", 0.5003, 0.3292, 0.0137], ["N", 0.6696, 0.6633, 0.0156], ["N", 0.8319, 0.9979, 0.0134], ["N", 0.6727, 0.166, 0.0146], ["N", 0.8302, 0.4987, 0.0133], ["N", 0.0038, 0.8355, 0.0144], ["N", 0.0034, 0.3396, 0.013], ["Ga", 0.1664, 0.6661, 0.0545], ["Ga", 0.3331, 0.9997, 0.0553], ["Ga", 0.1666, 0.1663, 0.0556], ["Ga", 0.3339, 0.5005, 0.0556], ["Ga", 0.4991, 0.8314, 0.0558], ["Ga", 0.5005, 0.3325, 0.0556], ["Ga", 0.6673, 0.6665, 0.0566], ["Ga", 0.8332, 0.0004, 0.0553], ["Ga", 0.6683, 0.1673, 0.0557], ["Ga", 0.833, 0.4994, 0.0551], ["Ga", 0.0009, 0.8338, 0.0559], ["Ga", 0.9998, 0.3344, 0.0551], ["N", 0.0, 0.5, 0.0692], ["N", 0.1667, 0.8333, 0.0692], ["N", 0.0, 0.0, 0.0692], ["N", 0.1667, 0.3333, 0.0692], ["N", 0.3333, 0.6667, 0.0692], ["N", 0.3333, 0.1667, 0.0692], ["N", 0.5, 0.5, 0.0692], ["N", 0.6667, 0.8333, 0.0692], ["N", 0.5, 0.0, 0.0692], ["N", 0.6667, 0.3333, 0.0692], ["N", 0.8333, 0.6667, 0.0692], ["N", 0.8333, 0.1667, 0.0692], ["Ga", 0.0, 0.5, 0.111], ["Ga", 0.1667, 0.8333, 0.111], ["Ga", 0.0, 0.0, 0.111], ["Ga", 0.1667, 0.3333, 0.111], ["Ga", 0.3333, 0.6667, 0.111], ["Ga", 0.3333, 0.1667, 0.111], ["Ga", 0.5, 0.5, 0.111], ["Ga", 0.6667, 0.8333, 0.111], ["Ga", 0.5, 0.0, 0.111], ["Ga", 0.6667, 0.3333, 0.111], ["Ga", 0.8333, 0.6667, 0.111], ["Ga", 0.8333, 0.1667, 0.111], ["N", 0.1667, 0.6667, 0.1247], ["N", 0.3333, 1.0, 0.1247], ["N", 0.1667, 0.1667, 0.1247], ["N", 0.3333, 0.5, 0.1247], ["N", 0.5, 0.8333, 0.1247], ["N", 0.5, 0.3333, 0.1247], ["N", 0.6667, 0.6667, 0.1247], ["N", 0.8333, 1.0, 0.1247], ["N", 0.6667, 0.1667, 0.1247], ["N", 0.8333, 0.5, 0.1247], ["N", 0.0, 0.8333, 0.1247], ["N", 1.0, 0.3333, 0.1247], ["Ga", 0.1667, 0.6667, 0.1665], ["Ga", 0.3333, 1.0, 0.1665], ["Ga", 0.1667, 0.1667, 0.1665], ["Ga", 0.3333, 0.5, 0.1665], ["Ga", 0.5, 0.8333, 0.1665], ["Ga", 0.5, 0.3333, 0.1665], ["Ga", 0.6667, 0.6667, 0.1665], ["Ga", 0.8333, 1.0, 0.1665], ["Ga", 0.6667, 0.1667, 0.1665], ["Ga", 0.8333, 0.5, 0.1665], ["Ga", 0.0, 0.8333, 0.1665], ["Ga", 1.0, 0.3333, 0.1665], ["N", 0.0, 0.5, 0.1802], ["N", 0.1667, 0.8333, 0.1802], ["N", 0.0, 0.0, 0.1802], ["N", 0.1667, 0.3333, 0.1802], ["N", 0.3333, 0.6667, 0.1802], ["N", 0.3333, 0.1667, 0.1802], ["N", 0.5, 0.5, 0.1802], ["N", 0.6667, 0.8333, 0.1802], ["N", 0.5, 0.0, 0.1802], ["N", 0.6667, 0.3333, 0.1802], ["N", 0.8333, 0.6667, 0.1802], ["N", 0.8333, 0.1667, 0.1802], ["Ga", 0.0, 0.5, 0.222], ["Ga", 0.1667, 0.8333, 0.222], ["Ga", 0.0, 0.0, 0.222], ["Ga", 0.1667, 0.3333, 0.222], ["Ga", 0.3333, 0.6667, 0.222], ["Ga", 0.3333, 0.1667, 0.222], ["Ga", 0.5, 0.5, 0.222], ["Ga", 0.6667, 0.8333, 0.222], ["Ga", 0.5, 0.0, 0.222], ["Ga", 0.6667, 0.3333, 0.222], ["Ga", 0.8333, 0.6667, 0.222], ["Ga", 0.8333, 0.1667, 0.222], ["N", 0.1667, 0.6667, 0.2357], ["N", 0.3333, 1.0, 0.2357], ["N", 0.1667, 0.1667, 0.2357], ["N", 0.3333, 0.5, 0.2357], ["N", 0.5, 0.8333, 0.2357], ["N", 0.5, 0.3333, 0.2357], ["N", 0.6667, 0.6667, 0.2357], ["N", 0.8333, 1.0, 0.2357], ["N", 0.6667, 0.1667, 0.2357], ["N", 0.8333, 0.5, 0.2357], ["N", 0.0, 0.8333, 0.2357], ["N", 1.0, 0.3333, 0.2357], ["H", 0.3333, 1.0, 0.2575], ["H", 0.1667, 0.1667, 0.2575], ["H", 0.3333, 0.5, 0.2575], ["H", 0.5, 0.8333, 0.2575], ["H", 0.6667, 0.6667, 0.2575], ["H", 0.6667, 0.1667, 0.2575], ["H", 0.8333, 0.5, 0.2575], ["H", 0.0, 0.8333, 0.2575], ["H", 1.0, 0.3333, 0.2575], ["O", 0.8533, 0.3784, 0.9099], ["O", 0.1617, 0.1629, 0.9109], ["O", 0.6198, 0.3165, 0.7407], ["La", 0.4804, 0.8952, 0.7907], ["Al", 0.8544, 0.2641, 0.885], ["La", 0.1008, 0.4759, 0.9229], ["O", 0.8227, 0.8305, 0.847], ["O", 0.9187, 0.3238, 0.6983], ["Al", 0.0007, 0.0316, 0.7097], ["O", 0.9765, 0.0686, 0.7456], ["O", 0.7797, 0.0829, 0.8914], ["O", 0.6025, 0.3882, 0.8658], ["Al", 0.9025, 0.548, 0.7737], ["Al", 0.9648, 0.0816, 0.7834], ["O", 0.4913, 0.9172, 0.9061], ["O", 0.0755, 0.6894, 0.7787], ["O", 0.6468, 0.3555, 0.6389], ["La", 0.6209, 0.3314, 0.8191], ["La", 0.3878, 0.306, 0.8868], ["O", 0.3442, 0.4795, 0.9126], ["O", 0.5324, 0.7061, 0.6879], ["O", 0.283, 0.8263, 0.8281], ["O", 0.66, 0.3023, 0.9608], ["O", 0.8467, 0.1457, 0.7846], ["Al", 0.1576, 0.1485, 0.6518], ["O", 0.6188, 0.7529, 0.7981], ["O", 0.1505, 0.8399, 0.959], ["Al", 0.7916, 0.4289, 0.9403], ["Al", 0.3303, 0.9846, 0.6504], ["Al", 0.4752, 0.544, 0.7053], ["O", 0.5431, 0.5465, 0.638], ["O", 0.1824, 0.8347, 0.637], ["O", 0.565, 0.864, 0.8459], ["La", 0.1822, 0.8418, 0.8727], ["O", 0.1986, 0.3319, 0.9609], ["O", 0.7717, 0.2656, 0.8532], ["Al", 0.0016, 0.8402, 0.9448], ["La", 0.1578, 0.4681, 0.6682], ["Al", 0.8349, 0.9809, 0.6526], ["O", 0.9855, 0.4603, 0.6393], ["O", 0.6624, 0.7264, 0.91], ["O", 0.0201, 0.0035, 0.9595], ["La", 0.1629, 0.9282, 0.7555], ["La", 0.4583, 0.8779, 0.7096], ["Al", 0.6783, 0.6563, 0.9445], ["O", 0.8431, 0.4227, 0.8006], ["O", 0.5471, 0.6119, 0.8517], ["O", 0.5642, 0.5716, 0.7376], ["O", 0.3658, 0.072, 0.8862], ["O", 0.627, 0.9327, 0.7463], ["O", 0.1773, 0.3045, 0.6374], ["O", 0.9988, 0.8418, 0.9068], ["O", 0.8376, 0.1274, 0.6366], ["La", 0.9746, 0.0498, 0.8823], ["La", 0.7489, 0.2416, 0.6619], ["O", 0.7214, 0.5305, 0.9253], ["O", 0.5412, 0.1059, 0.8149], ["Al", 0.6519, 0.7768, 0.8348], ["O", 0.6606, 0.7949, 0.9632], ["O", 0.4866, 0.3883, 0.783], ["O", 0.6077, 0.1132, 0.7014], ["O", 0.496, 0.0229, 0.6388], ["La", 0.9616, 0.3183, 0.8231], ["La", 0.6973, 0.9886, 0.9382], ["O", 0.2957, 0.4885, 0.7097], ["Al", 0.9239, 0.4817, 0.7075], ["La", 0.7367, 0.798, 0.7543], ["La", 0.0157, 0.7534, 0.6745], ["Al", 0.5281, 0.6895, 0.651], ["O", 0.8477, 0.7145, 0.9625], ["O", 0.5175, 0.9871, 0.9642], ["O", 0.1052, 0.9902, 0.846], ["O", 0.9249, 0.4598, 0.7447], ["O", 0.1526, 0.5363, 0.8162], ["La", 0.4434, 0.2089, 0.7039], ["La", 0.7591, 0.1905, 0.7419], ["La", 0.1808, 0.5119, 0.7491], ["O", 0.9606, 0.5059, 0.9585], ["O", 0.3597, 0.6616, 0.7733], ["O", 0.0405, 0.1546, 0.8174], ["Al", 0.3567, 0.4906, 0.9499], ["O", 0.2087, 0.6665, 0.8944], ["O", 0.3613, 0.658, 0.6394], ["O", 0.2993, 0.1704, 0.7394], ["O", 0.8093, 0.5092, 0.6861], ["O", 0.3173, 0.163, 0.9599], ["O", 0.849, 0.9865, 0.6892], ["O", 0.002, 0.8706, 0.7159], ["O", 0.2269, 0.3554, 0.775], ["Al", 0.9636, 0.8522, 0.8253], ["O", 0.0255, 0.3047, 0.8778], ["O", 0.3096, 0.6157, 0.9594], ["O", 0.0963, 0.6163, 0.6994], ["O", 0.8213, 0.6576, 0.6412], ["O", 0.7759, 0.5946, 0.7677], ["Al", 0.6145, 0.4605, 0.7546], ["O", 0.245, 0.1119, 0.7929], ["La", 0.3668, 0.9988, 0.9362], ["Al", 0.1307, 0.6844, 0.8142], ["Al", 0.1908, 0.1452, 0.8252], ["La", 0.4479, 0.7025, 0.8894], ["O", 0.997, 0.9994, 0.638], ["Al", 0.1668, 0.1651, 0.948], ["La", 0.3809, 0.5252, 0.8089], ["O", 0.36, 0.9163, 0.7498], ["O", 0.5326, 0.442, 0.6866], ["O", 0.8699, 0.1744, 0.9602], ["O", 0.6785, 0.8411, 0.6372], ["O", 0.3121, 0.9632, 0.6872], ["O", 0.9993, 0.7142, 0.8336], ["Al", 0.3149, 0.2604, 0.7705], ["Al", 0.6722, 0.5049, 0.6592], ["O", 0.146, 0.1427, 0.6882], ["La", 0.5602, 0.0547, 0.8635], ["La", 0.7543, 0.6146, 0.8803], ["O", 0.3, 0.1268, 0.639], ["O", 0.3143, 0.2996, 0.841], ["O", 0.9415, 0.905, 0.7907], ["O", 0.5171, 0.5163, 0.9618]]}, "structure_after_r2scan": {"lattice_angstrom": [[9.567, 5.524, 0.0], [-9.567, 5.524, 0.0], [0.0, 0.0, 46.8]], "sites_fractional": [["Ga", 0.9967, 0.4959, 0.601], ["Ga", 0.1684, 0.8318, 0.5981], ["Ga", 0.0008, 0.9979, 0.5975], ["Ga", 0.1685, 0.3327, 0.5987], ["Ga", 0.3352, 0.6683, 0.5992], ["Ga", 0.3332, 0.166, 0.5985], ["Ga", 0.5028, 0.5055, 0.5999], ["Ga", 0.67, 0.8359, 0.5969], ["Ga", 0.5049, 0.0048, 0.6003], ["Ga", 0.6644, 0.3395, 0.6009], ["Ga", 0.831, 0.6666, 0.6015], ["Ga", 0.8376, 0.1662, 0.5986], ["N", 0.1659, 0.6632, 0.5862], ["N", 0.3361, 0.0012, 0.5852], ["N", 0.1671, 0.165, 0.585], ["N", 0.3347, 0.5006, 0.5857], ["N", 0.5021, 0.8374, 0.5858], ["N", 0.4975, 0.3354, 0.5864], ["N", 0.6695, 0.6691, 0.5848], ["N", 0.8362, 0.0003, 0.5844], ["N", 0.6712, 0.1736, 0.587], ["N", 0.8331, 0.5018, 0.5865], ["N", 0.9994, 0.8304, 0.5862], ["N", 0.0022, 0.3328, 0.5855], ["Ga", 0.1662, 0.6654, 0.5444], ["Ga", 0.334, 0.0003, 0.5439], ["Ga", 0.1669, 0.1668, 0.5436], ["Ga", 0.3339, 0.5001, 0.5442], ["Ga", 0.4998, 0.8341, 0.544], ["Ga", 0.5, 0.334, 0.5443], ["Ga", 0.6676, 0.6666, 0.5438], ["Ga", 0.8337, 0.0003, 0.5432], ["Ga", 0.6672, 0.1681, 0.5447], ["Ga", 0.8335, 0.5005, 0.5448], ["Ga", 0.9991, 0.8319, 0.5442], ["Ga", 0.0004, 0.3337, 0.5441], ["N", 0.0, 0.5, 0.5304], ["N", 0.1667, 0.8333, 0.5304], ["N", 0.0, 0.0, 0.5304], ["N", 0.1667, 0.3333, 0.5304], ["N", 0.3333, 0.6667, 0.5304], ["N", 0.3333, 0.1667, 0.5304], ["N", 0.5, 0.5, 0.5304], ["N", 0.6667, 0.8333, 0.5304], ["N", 0.5, 0.0, 0.5304], ["N", 0.6667, 0.3333, 0.5304], ["N", 0.8333, 0.6667, 0.5304], ["N", 0.8333, 0.1667, 0.5304], ["Ga", 0.0, 0.5, 0.4885], ["Ga", 0.1667, 0.8333, 0.4885], ["Ga", 0.0, 0.0, 0.4885], ["Ga", 0.1667, 0.3333, 0.4885], ["Ga", 0.3333, 0.6667, 0.4885], ["Ga", 0.3333, 0.1667, 0.4885], ["Ga", 0.5, 0.5, 0.4885], ["Ga", 0.6667, 0.8333, 0.4885], ["Ga", 0.5, 0.0, 0.4885], ["Ga", 0.6667, 0.3333, 0.4885], ["Ga", 0.8333, 0.6667, 0.4885], ["Ga", 0.8333, 0.1667, 0.4885], ["N", 0.1667, 0.6667, 0.4749], ["N", 0.3333, 1.0, 0.4749], ["N", 0.1667, 0.1667, 0.4749], ["N", 0.3333, 0.5, 0.4749], ["N", 0.5, 0.8333, 0.4749], ["N", 0.5, 0.3333, 0.4749], ["N", 0.6667, 0.6667, 0.4749], ["N", 0.8333, 1.0, 0.4749], ["N", 0.6667, 0.1667, 0.4749], ["N", 0.8333, 0.5, 0.4749], ["N", 0.0, 0.8333, 0.4749], ["N", 1.0, 0.3333, 0.4749], ["Ga", 0.1667, 0.6667, 0.433], ["Ga", 0.3333, 1.0, 0.433], ["Ga", 0.1667, 0.1667, 0.433], ["Ga", 0.3333, 0.5, 0.433], ["Ga", 0.5, 0.8333, 0.433], ["Ga", 0.5, 0.3333, 0.433], ["Ga", 0.6667, 0.6667, 0.433], ["Ga", 0.8333, 1.0, 0.433], ["Ga", 0.6667, 0.1667, 0.433], ["Ga", 0.8333, 0.5, 0.433], ["Ga", 0.0, 0.8333, 0.433], ["Ga", 1.0, 0.3333, 0.433], ["N", 0.0, 0.5, 0.4194], ["N", 0.1667, 0.8333, 0.4194], ["N", 0.0, 0.0, 0.4194], ["N", 0.1667, 0.3333, 0.4194], ["N", 0.3333, 0.6667, 0.4194], ["N", 0.3333, 0.1667, 0.4194], ["N", 0.5, 0.5, 0.4194], ["N", 0.6667, 0.8333, 0.4194], ["N", 0.5, 0.0, 0.4194], ["N", 0.6667, 0.3333, 0.4194], ["N", 0.8333, 0.6667, 0.4194], ["N", 0.8333, 0.1667, 0.4194], ["Ga", 0.0, 0.5, 0.3775], ["Ga", 0.1667, 0.8333, 0.3775], ["Ga", 0.0, 0.0, 0.3775], ["Ga", 0.1667, 0.3333, 0.3775], ["Ga", 0.3333, 0.6667, 0.3775], ["Ga", 0.3333, 0.1667, 0.3775], ["Ga", 0.5, 0.5, 0.3775], ["Ga", 0.6667, 0.8333, 0.3775], ["Ga", 0.5, 0.0, 0.3775], ["Ga", 0.6667, 0.3333, 0.3775], ["Ga", 0.8333, 0.6667, 0.3775], ["Ga", 0.8333, 0.1667, 0.3775], ["N", 0.1667, 0.6667, 0.3639], ["N", 0.3333, 1.0, 0.3639], ["N", 0.1667, 0.1667, 0.3639], ["N", 0.3333, 0.5, 0.3639], ["N", 0.5, 0.8333, 0.3639], ["N", 0.5, 0.3333, 0.3639], ["N", 0.6667, 0.6667, 0.3639], ["N", 0.8333, 1.0, 0.3639], ["N", 0.6667, 0.1667, 0.3639], ["N", 0.8333, 0.5, 0.3639], ["N", 0.0, 0.8333, 0.3639], ["N", 1.0, 0.3333, 0.3639], ["H", 0.3333, 1.0, 0.3421], ["H", 0.1667, 0.1667, 0.3421], ["H", 0.3333, 0.5, 0.3421], ["H", 0.5, 0.8333, 0.3421], ["H", 0.6667, 0.6667, 0.3421], ["H", 0.6667, 0.1667, 0.3421], ["H", 0.8333, 0.5, 0.3421], ["H", 0.0, 0.8333, 0.3421], ["H", 1.0, 0.3333, 0.3421], ["Ga", 0.9908, 0.5016, 0.9979], ["Ga", 0.1631, 0.8326, 0.9995], ["Ga", 0.9946, 0.9973, 0.0006], ["Ga", 0.1643, 0.3332, 0.0016], ["Ga", 0.328, 0.6628, 0.999], ["Ga", 0.3316, 0.1665, 0.999], ["Ga", 0.5023, 0.499, 0.0022], ["Ga", 0.6626, 0.8262, 0.0018], ["Ga", 0.5049, 0.999, 0.0023], ["Ga", 0.6625, 0.3272, 0.9992], ["Ga", 0.8328, 0.6688, 0.0019], ["Ga", 0.836, 0.17, 0.998], ["N", 0.1621, 0.6655, 0.0124], ["N", 0.333, 0.9996, 0.0127], ["N", 0.1631, 0.1645, 0.0135], ["N", 0.333, 0.4986, 0.0141], ["N", 0.4946, 0.826, 0.0143], ["N", 0.4965, 0.3293, 0.0136], ["N", 0.666, 0.6631, 0.0157], ["N", 0.8302, 0.9987, 0.0135], ["N", 0.6703, 0.1668, 0.0144], ["N", 0.8273, 0.4989, 0.0139], ["N", 0.0003, 0.835, 0.0145], ["N", 0.0003, 0.3391, 0.0128], ["Ga", 0.1657, 0.6661, 0.0546], ["Ga", 0.333, 1.0, 0.0549], ["Ga", 0.1665, 0.1662, 0.0554], ["Ga", 0.3334, 0.5003, 0.0556], ["Ga", 0.4989, 0.8318, 0.0557], ["Ga", 0.4998, 0.3324, 0.0553], ["Ga", 0.6669, 0.6663, 0.0565], ["Ga", 0.8331, 0.0006, 0.0552], ["Ga", 0.6681, 0.1674, 0.0555], ["Ga", 0.8325, 0.4995, 0.0552], ["Ga", 0.0003, 0.8338, 0.0558], ["Ga", 0.9994, 0.3344, 0.0548], ["N", 0.0, 0.5, 0.0692], ["N", 0.1667, 0.8333, 0.0692], ["N", 0.0, 0.0, 0.0692], ["N", 0.1667, 0.3333, 0.0692], ["N", 0.3333, 0.6667, 0.0692], ["N", 0.3333, 0.1667, 0.0692], ["N", 0.5, 0.5, 0.0692], ["N", 0.6667, 0.8333, 0.0692], ["N", 0.5, 0.0, 0.0692], ["N", 0.6667, 0.3333, 0.0692], ["N", 0.8333, 0.6667, 0.0692], ["N", 0.8333, 0.1667, 0.0692], ["Ga", 0.0, 0.5, 0.111], ["Ga", 0.1667, 0.8333, 0.111], ["Ga", 0.0, 0.0, 0.111], ["Ga", 0.1667, 0.3333, 0.111], ["Ga", 0.3333, 0.6667, 0.111], ["Ga", 0.3333, 0.1667, 0.111], ["Ga", 0.5, 0.5, 0.111], ["Ga", 0.6667, 0.8333, 0.111], ["Ga", 0.5, 0.0, 0.111], ["Ga", 0.6667, 0.3333, 0.111], ["Ga", 0.8333, 0.6667, 0.111], ["Ga", 0.8333, 0.1667, 0.111], ["N", 0.1667, 0.6667, 0.1247], ["N", 0.3333, 1.0, 0.1247], ["N", 0.1667, 0.1667, 0.1247], ["N", 0.3333, 0.5, 0.1247], ["N", 0.5, 0.8333, 0.1247], ["N", 0.5, 0.3333, 0.1247], ["N", 0.6667, 0.6667, 0.1247], ["N", 0.8333, 1.0, 0.1247], ["N", 0.6667, 0.1667, 0.1247], ["N", 0.8333, 0.5, 0.1247], ["N", 0.0, 0.8333, 0.1247], ["N", 1.0, 0.3333, 0.1247], ["Ga", 0.1667, 0.6667, 0.1665], ["Ga", 0.3333, 1.0, 0.1665], ["Ga", 0.1667, 0.1667, 0.1665], ["Ga", 0.3333, 0.5, 0.1665], ["Ga", 0.5, 0.8333, 0.1665], ["Ga", 0.5, 0.3333, 0.1665], ["Ga", 0.6667, 0.6667, 0.1665], ["Ga", 0.8333, 1.0, 0.1665], ["Ga", 0.6667, 0.1667, 0.1665], ["Ga", 0.8333, 0.5, 0.1665], ["Ga", 0.0, 0.8333, 0.1665], ["Ga", 1.0, 0.3333, 0.1665], ["N", 0.0, 0.5, 0.1802], ["N", 0.1667, 0.8333, 0.1802], ["N", 0.0, 0.0, 0.1802], ["N", 0.1667, 0.3333, 0.1802], ["N", 0.3333, 0.6667, 0.1802], ["N", 0.3333, 0.1667, 0.1802], ["N", 0.5, 0.5, 0.1802], ["N", 0.6667, 0.8333, 0.1802], ["N", 0.5, 0.0, 0.1802], ["N", 0.6667, 0.3333, 0.1802], ["N", 0.8333, 0.6667, 0.1802], ["N", 0.8333, 0.1667, 0.1802], ["Ga", 0.0, 0.5, 0.222], ["Ga", 0.1667, 0.8333, 0.222], ["Ga", 0.0, 0.0, 0.222], ["Ga", 0.1667, 0.3333, 0.222], ["Ga", 0.3333, 0.6667, 0.222], ["Ga", 0.3333, 0.1667, 0.222], ["Ga", 0.5, 0.5, 0.222], ["Ga", 0.6667, 0.8333, 0.222], ["Ga", 0.5, 0.0, 0.222], ["Ga", 0.6667, 0.3333, 0.222], ["Ga", 0.8333, 0.6667, 0.222], ["Ga", 0.8333, 0.1667, 0.222], ["N", 0.1667, 0.6667, 0.2357], ["N", 0.3333, 1.0, 0.2357], ["N", 0.1667, 0.1667, 0.2357], ["N", 0.3333, 0.5, 0.2357], ["N", 0.5, 0.8333, 0.2357], ["N", 0.5, 0.3333, 0.2357], ["N", 0.6667, 0.6667, 0.2357], ["N", 0.8333, 1.0, 0.2357], ["N", 0.6667, 0.1667, 0.2357], ["N", 0.8333, 0.5, 0.2357], ["N", 0.0, 0.8333, 0.2357], ["N", 1.0, 0.3333, 0.2357], ["H", 0.3333, 1.0, 0.2575], ["H", 0.1667, 0.1667, 0.2575], ["H", 0.3333, 0.5, 0.2575], ["H", 0.5, 0.8333, 0.2575], ["H", 0.6667, 0.6667, 0.2575], ["H", 0.6667, 0.1667, 0.2575], ["H", 0.8333, 0.5, 0.2575], ["H", 0.0, 0.8333, 0.2575], ["H", 1.0, 0.3333, 0.2575], ["O", 0.8466, 0.3972, 0.9098], ["O", 0.1508, 0.1655, 0.9103], ["O", 0.5974, 0.342, 0.7451], ["La", 0.4525, 0.8806, 0.7907], ["Al", 0.8394, 0.2809, 0.8848], ["La", 0.0925, 0.4871, 0.9231], ["O", 0.8124, 0.8465, 0.8463], ["O", 0.9445, 0.3516, 0.6987], ["Al", 0.0036, 0.0383, 0.7092], ["O", 0.9853, 0.0697, 0.7454], ["O", 0.7702, 0.0997, 0.8902], ["O", 0.5987, 0.4047, 0.8647], ["Al", 0.8914, 0.564, 0.7743], ["Al", 0.0106, 0.1412, 0.7809], ["O", 0.4912, 0.923, 0.9053], ["O", 0.0595, 0.702, 0.7828], ["O", 0.6487, 0.3608, 0.6401], ["La", 0.5994, 0.3336, 0.8188], ["La", 0.3947, 0.315, 0.8899], ["O", 0.3339, 0.4837, 0.9128], ["O", 0.5159, 0.7174, 0.6873], ["O", 0.2714, 0.8416, 0.8299], ["O", 0.6527, 0.3126, 0.961], ["O", 0.9053, 0.2209, 0.7777], ["Al", 0.158, 0.1567, 0.6517], ["O", 0.6058, 0.7672, 0.7975], ["O", 0.1434, 0.8363, 0.9597], ["Al", 0.7827, 0.4405, 0.9405], ["Al", 0.3339, 0.9959, 0.6505], ["Al", 0.4766, 0.5636, 0.7062], ["O", 0.5415, 0.5528, 0.6382], ["O", 0.1866, 0.8446, 0.6372], ["O", 0.5487, 0.8671, 0.8453], ["La", 0.169, 0.8537, 0.875], ["O", 0.1933, 0.329, 0.9612], ["O", 0.754, 0.277, 0.8531], ["Al", 0.9933, 0.8342, 0.9454], ["La", 0.1643, 0.4868, 0.6682], ["Al", 0.8346, 0.9876, 0.6527], ["O", 0.987, 0.4678, 0.6394], ["O", 0.6498, 0.7324, 0.9105], ["O", 0.0148, 0.9998, 0.9596], ["La", 0.1484, 0.9305, 0.7566], ["La", 0.4604, 0.9012, 0.7109], ["Al", 0.6682, 0.6576, 0.9442], ["O", 0.817, 0.422, 0.798], ["O", 0.5355, 0.6211, 0.8505], ["O", 0.5696, 0.609, 0.738], ["O", 0.3684, 0.0824, 0.8877], ["O", 0.621, 0.957, 0.7504], ["O", 0.1757, 0.3121, 0.6378], ["O", 0.9852, 0.8236, 0.9079], ["O", 0.8337, 0.1337, 0.6375], ["La", 0.9774, 0.0922, 0.8775], ["La", 0.7599, 0.2572, 0.6656], ["O", 0.7029, 0.5317, 0.9244], ["O", 0.5653, 0.1182, 0.8074], ["Al", 0.6409, 0.7859, 0.8339], ["O", 0.6584, 0.7976, 0.9635], ["O", 0.4708, 0.415, 0.7844], ["O", 0.6089, 0.1461, 0.7056], ["O", 0.4975, 0.0285, 0.639], ["La", 0.9457, 0.3331, 0.8231], ["La", 0.6957, 0.9866, 0.9363], ["O", 0.293, 0.483, 0.7108], ["Al", 0.9317, 0.4997, 0.7077], ["La", 0.749, 0.8359, 0.7569], ["La", 0.0153, 0.764, 0.6738], ["Al", 0.5255, 0.6969, 0.6508], ["O", 0.8379, 0.7072, 0.9627], ["O", 0.519, 0.9894, 0.9637], ["O", 0.0989, 0.0, 0.8474], ["O", 0.9177, 0.482, 0.7446], ["O", 0.1359, 0.5494, 0.823], ["La", 0.4354, 0.2273, 0.7042], ["La", 0.7187, 0.2141, 0.7529], ["La", 0.1508, 0.4722, 0.7479], ["O", 0.9514, 0.5084, 0.9593], ["O", 0.3185, 0.6258, 0.7752], ["O", 0.0341, 0.1685, 0.8211], ["Al", 0.346, 0.491, 0.9499], ["O", 0.2067, 0.6841, 0.8974], ["O", 0.3609, 0.665, 0.6381], ["O", 0.2949, 0.1701, 0.7412], ["O", 0.8108, 0.5152, 0.686], ["O", 0.3094, 0.158, 0.9591], ["O", 0.8507, 0.9916, 0.6892], ["O", 0.005, 0.8771, 0.7151], ["O", 0.187, 0.3089, 0.7768], ["Al", 0.9578, 0.8675, 0.8262], ["O", 0.0124, 0.3246, 0.8775], ["O", 0.2987, 0.6143, 0.9604], ["O", 0.1017, 0.6358, 0.6988], ["O", 0.8204, 0.6637, 0.641], ["O", 0.77, 0.6197, 0.7707], ["Al", 0.606, 0.4953, 0.7571], ["O", 0.2645, 0.1264, 0.7972], ["La", 0.3607, 0.9879, 0.9358], ["Al", 0.1156, 0.6966, 0.8178], ["Al", 0.1872, 0.1546, 0.8269], ["La", 0.4371, 0.7057, 0.8889], ["O", 0.9973, 0.0069, 0.6381], ["Al", 0.1588, 0.162, 0.9472], ["La", 0.3569, 0.5215, 0.8129], ["O", 0.3424, 0.9076, 0.7501], ["O", 0.541, 0.4658, 0.6879], ["O", 0.8616, 0.1717, 0.9598], ["O", 0.6791, 0.8461, 0.6373], ["O", 0.3193, 0.9825, 0.6872], ["O", 0.9832, 0.7239, 0.8373], ["Al", 0.3176, 0.2615, 0.7722], ["Al", 0.6742, 0.5135, 0.6596], ["O", 0.1511, 0.1494, 0.6882], ["La", 0.5493, 0.0571, 0.8618], ["La", 0.7543, 0.632, 0.8799], ["O", 0.3007, 0.1354, 0.6388], ["O", 0.3048, 0.3053, 0.8448], ["O", 0.9588, 0.9337, 0.7917], ["O", 0.5073, 0.5188, 0.9621]]}, "definitions": "The barrier for holes is the channel's valence edge less the insulator's, and that for electrons is the insulator's conduction edge less the channel's. By our own rule, the glass's valence edge passes over one filled level for every 20 anions, which in oxides usually puts it 0.2 to 0.7 eV under the highest, and with nitrogen can put it further. Its conduction edge passes over up to as many empty levels that are spread over fewer than ten atoms.", "run_times": ["r²SCAN and HSE06 on the channel's crystal (4 atoms): 11 s on 16 vCPUs (Intel Xeon).", "melt, quench and vibrations of the glass with PET-MAD, 6 runs (105 atoms): 854 to 948 s each on 4 vCPUs (Intel Xeon).", "r²SCAN relaxation of the glass in the DFT code, 6 runs (105 atoms): 147 to 746 s each on 16 vCPUs (AMD EPYC, Intel Xeon).", "levels of the glass in the DFT code, once with HSE06 and twice with dielectric-dependent PBE0, 6 runs (105 atoms): 318 to 396 s each on 16 vCPUs (AMD EPYC, Intel Xeon).", "melt and quench of the insulator on the channel with PET-MAD, 10 runs (287 atoms): 740 to 1,982 s each on 16 vCPUs (AMD EPYC, Intel Xeon).", "r²SCAN relaxation of the stack in the DFT code, 10 runs (377 atoms): 359 to 1,280 s each on 16 vCPUs (AMD EPYC, Intel Xeon)."]}